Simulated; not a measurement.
{"formula": "C8H7F3O6PbS", "space_group": "P-1", "property": "spin–orbit splittings at the band edges", "method": {"name": "r²SCAN with spin–orbit coupling", "program": "dft", "known_error": "In our tests on 11 semiconductors with no atom heavier than tellurium, r²SCAN's split-off energies were typically 5% under the measured ones (in Carrier and Wei, arXiv:cond-mat/0403409), while its gaps are usually too narrow, and its spin splittings have had only one test against measurement (Sakano et al., arXiv:1205.3005)."}, "notes": ["The bands, and so the gap, were made self-consistent with spin–orbit coupling, with no atom moved.", "The crystal has an inversion, which with time reversal keeps every level twofold, so no band's spins are split.", "Coordinates of k are in the reciprocal axes of the conventional cell.", "The remaining notes are on the crystal's structure and ground state.", "In a crystal of molecules, the gap in r²SCAN+rVV10 was typically 35 to 45% narrower than by G₀W₀ in our tests."], "structure": {"cell": {"a": 7.513, "b": 7.965, "c": 9.864, "alpha": 84.66, "beta": 77.45, "gamma": 88.81}, "sites": [["Pb", "2i", 0.2267, 0.092, 0.0414], ["H", "2i", 0.0565, 1.0012, 0.6188], ["H", "2i", 0.1912, 0.8651, 0.4222], ["H", "2i", 0.3714, 0.4052, 0.9102], ["H", "2i", 0.3633, 0.3795, 0.4541], ["H", "2i", 0.3758, 0.2899, 0.2373], ["H", "2i", 0.4519, 0.6952, 0.3869], ["H", "2i", 0.5243, 0.2803, 0.851], ["C", "2i", -0.0153, 0.5438, 0.2772], ["C", "2i", 0.1806, 0.9312, 0.6246], ["C", "2i", 0.2325, 0.9429, 0.7522], ["C", "2i", 0.2607, 0.8499, 0.5083], ["C", "2i", 0.4017, 0.8747, 0.7871], ["C", "2i", 0.4147, 0.7482, 0.4865], ["C", "2i", 0.48, 0.2379, 0.29], ["C", "2i", 0.4739, 0.2931, 0.42], ["O", "2i", 0.0412, 0.6958, 0.0231], ["O", "2i", 0.1267, 0.0222, 0.8457], ["O", "2i", 0.2372, 0.768, 0.1782], ["O", "2i", 0.2718, 0.4963, 0.081], ["O", "2i", 0.3936, 0.3029, 0.8622], ["O", "2i", 0.4367, 0.9173, 0.9016], ["S", "2i", 0.1496, 0.6353, 0.1219], ["F", "2i", 0.1346, 0.5538, 0.7594], ["F", "2i", 0.1052, 0.3348, 0.6515], ["F", "2i", 0.0741, 0.4501, 0.3614]], "relaxed_in": "r²SCAN+rVV10", "starting_structure": "a measured one from the Crystallography Open Database"}, "values": {"r²SCAN_gap_without_the_coupling_eV": 2.65, "r²SCAN_gap_with_the_coupling_eV": 2.64, "valence_top_at": "zone-boundary point k = (0.5, 0.5, 0)", "conduction_bottom_at": "zone-boundary point k = (0.5, 0.5, 0.5)", "valence_spin_splitting_meV": 0, "valence_spin_splitting_coefficient_α_eV_Å": 0, "conduction_spin_splitting_meV": 0, "conduction_spin_splitting_coefficient_α_eV_Å": 0}, "ground_state": {"method": "r²SCAN+rVV10", "program": "dft", "energy_above_hull_meV_per_atom": 268, "magnetic_order": "none"}, "notes_on_the_results": {"notes": ["Without the coupling, neither edge is a threefold level that lies clear of the other bands, so no split-off energy is given.", "The remaining notes are on the crystal's structure and ground state.", "Its volume ends 6% smaller than in the measured structure from which it began. The calculation leaves out thermal and zero-point expansion."]}, "run_times": {"this_property": ["r²SCAN single point, 2 runs (52 atoms): 7 s (18 k-points) and 15 s (72 k-points) on 16 vCPUs (AMD EPYC).", "r²SCAN single point with band energies, 2 runs (52 atoms, 18 k-points): 10 s (bands at 29 k-points) and 23 s (bands at 82 k-points) on 16 vCPUs (AMD EPYC).", "r²SCAN+SOC single point with band energies (52 atoms, 18 k-points, with a search for the band edges over many further k-points): 25 s on 16 vCPUs (AMD EPYC).", "Together these used 21 vCPU-minutes."]}}